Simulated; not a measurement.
{"formula": "Hf2MnSi2", "space_group": "P4/mbm", "property": "magnetocrystalline anisotropy and orbital moments", "method": {"name": "r²SCAN with spin–orbit coupling, in the projected form, by second variation, summed by tetrahedra, without the spins' canting", "program": "dft", "known_error": "On 20 ferromagnetic metals in our tests, given their measured structures and orders, it had the measured easy direction for 16 and the anisotropy constant within a factor of two for 10, but another order can reverse its sign. r²SCAN has no unique form for spins that can tilt. On 60 random magnets with small cells, in the DFT code but with smearing, older PAW data and coarser k-meshes, the spin–orbit part in its multicollinear form, which we trust less, differed from the projected form's by a median of 21%, and had the other sign for 6."}, "notes": ["The anisotropy field is 2K/M, the magnetic hardness is √(K/μ₀M²), and the bound on the energy product is for a coercivity as large as that field.", "With so heavy an element, second variation can be a third off a self-consistent result.", "The anisotropy is for 0 K, and includes the dipolar energy. We haven't tested the orbital moments against measurements.", "The remaining notes are on the crystal's structure and ground state.", "r²SCAN can give a metal moments that are too large, or that the real one lacks, and can choose the wrong order."], "caution": "The crystal's structure or ground state is in some doubt; see the notes after the results.", "structure": {"cell": {"a": 6.491, "c": 3.879}, "sites": [["Hf", "4g", 0.1741, 0.6741, 0], ["Mn", "2b", 0, 0, 0.5], ["Si", "4h", 0.3706, 0.8706, 0.5]], "relaxed_in": "r²SCAN", "starting_structure": "a calculated one from the Alexandria database"}, "values": {"anisotropy_constant_MJ_per_m3": 1.2, "anisotropy_energy_meV_per_magnetic_atom": 0.61, "easy_axis": "c", "direction_is_clear_of_the_k_point_error": true, "anisotropy_field_T": 8.1, "magnetic_hardness_parameter": 3.32, "bound_on_the_energy_product_kJ_per_m3": 27, "spin_magnetisation_T": 0.37, "orbital_moments_μB": {"spins along c": {"Hf": -0.055, "Mn": 0.026, "Si": -0.003}, "spins along a": {"Hf": -0.022, "Mn": 0.033, "Si": -0.001}}}, "ground_state": {"method": "r²SCAN", "program": "dft", "energy_above_hull_meV_per_atom": 53, "magnetic_order": "ferromagnetic"}, "notes_on_the_results": {"notes": ["Spin–orbit coupling is added to the collinear state by second variation. In r²SCAN the spin moments within atomic spheres are Hf −0.14, Mn 3.17 μB.", "The easy axis is c. Spins at right angles to it, along a, cost 0.61 meV per magnetic atom more, so K = 1.20 MJ/m³, to within about 0.07 from the k-points and how they are summed.", "In meV per magnetic atom, the energy along a less that along c is made of +0.62 from spin–orbit coupling in second variation with smearing, −0.02 from removing the smearing and +0.01 from the dipolar fields between the atoms (without a sample's shape). Half the change in each element's spin–orbit energy is Hf +0.49, Mn +0.12, Si +0.02. That splits what two elements cause together equally between them, and would add up to the first part if second order were exact.", "Orbital moments are means over a site's atoms, projected on orthogonalised (Löwdin) atomic orbitals, in second variation, and positive where parallel to the atom's spin.", "The dipolar part is summed over the spin density of the run without spin–orbit coupling. It leaves out each atom's field on itself, taking an atom to be all the points that lie nearest to it.", "In its projected form, r²SCAN sees the spin density only along the direction that is being tested, so a tilt of the spins away from that direction has no exchange field. Symmetry lets the spins cant when they lie along some of these directions. The projected form leaves out the energy of that canting, which can exceed the whole anisotropy, and reverse its sign.", "The finest k-mesh has 6,750 points. The directions' energies are summed on it by tetrahedra, which have no smearing but converge more slowly with the k-mesh. The density, the spin and orbital moments and the elements' shares have a Gaussian smearing of 0.1 eV. The PAW data and the cutoff, of 528 eV, are the defaults of the DFT code.", "The remaining notes are on the crystal's structure and ground state.", "Another structure of this formula, one from OQMD in space group C2/m, lies 12 meV per atom below the crystal."]}, "run_times": {"this_property": ["r²SCAN single point (10 atoms, 250 k-points, spin-polarised): 24 s on 4 vCPUs (Intel Xeon).", "NumPy and SciPy, dipolar sum over the spin density: 6 s on 4 vCPUs (Intel Xeon).", "r²SCAN single point with force-theorem magnetic anisotropy, continued from the converged state, 2 runs (10 atoms, 250 k-points, spin-polarised): 3.7 min (2,000-point k-mesh for the non-self-consistent bands) and 8.1 min (6,750-point k-mesh for the non-self-consistent bands) on 4 vCPUs (Intel Xeon).", "Together these used 49 vCPU-minutes."]}}